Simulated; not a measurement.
{"formula": "BaSr7", "space_group": "Fm-3m", "property": "magnetic ground state among collinear orders", "method": {"name": "r²SCAN", "program": "dft", "known_error": "On metals with no moment on V to Ni or in an f shell in our tests, it told rightly whether a magnet has a net moment or is an antiferromagnet in 4 of 7, gave moments to 7 of 18 that have no magnetic order, and made weak magnets' moments several times too large. Its competing phases and elements may have used any of our builds. Put on one zero, their energies agreed within 0.13 meV per atom in nine of ten, but about one magnetic run in fifty ended in another state."}, "notes": ["The moments are spins alone, and a site's is that within a sphere whose radius is about 0.4 of its atom's shortest bond.", "A label such as Sr2 counts that element's sites, in the structure's order."], "caution": "Some of these results are doubtful; see the notes after them.", "values": {"magnetic_order": "antiferromagnetic", "kind_of_order_is_decided_in_this_method": true, "net_moment_μB_per_formula_unit": 0.0}, "structure": {"cell": {"a": 12.33}, "sites": [["Ba", "4a", 0, 0, 0], ["Sr", "4b", 0.5, 0.5, 0.5], ["Sr", "24d", 0, 0.25, 0.25]], "relaxed_in": "r²SCAN", "starting_structure": "a calculated one from the Alexandria database"}, "ground_state": {"method": "r²SCAN", "program": "dft", "energy_above_hull_meV_per_atom": 0}, "notes_on_the_results": {"notes": ["By their coarse meshes of k-points, the list's energies can be several meV off.", "Spins are opposed in half of the Ba–Ba pairs at 8.72 Å and in all at 12.33 Å. The spins form alternating (111) layers, 7.1 Å apart. DFT often gives a metal weak moments that the real one lacks, so this one's may not be real.", "This is the lowest state found from four collinear starts. The list's distances and energies, per Ba, are from rougher runs with fewer k-points, on the structure relaxed from parallel spins. With the two compared states relaxed and with the full k-points, this state lies 121 meV per Ba below parallel spins.", "In its magnetic order, a distortion strains the crystal by up to 0.8%, which is averaged out in the structure that is given."]}}